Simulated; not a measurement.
{"material": "amorphous SiO₂/largely crystalline HfO₂ with an oxide layer of 75% Sr and 25% Ga", "family": "dipole layers between amorphous silica and largely crystalline hafnia", "design": {"dopant": "Sr", "codopant": "Ga", "share": 25}, "added_cations_1e14_per_cm2": {"Ga": 1.81, "Sr": 5.44}, "method": "Learned potentials made this structure. NEP89 quenched the two films, and PET-MAD relaxed them, and then, with every mass set to 25 u, melted the middle of the stack at 5000 K, held it at 3200 K for 4.5 ps, cooled it to 1400 K in 9 ps and then to 100 K, and relaxed it. r²SCAN at 500 eV (PAW, Γ point, dipole correction) then relaxed it for up to 12 steps, towards 0.12 eV/Å. Atoms tagged 0 stayed where the potentials put them, and those tagged 2 moved as one body. The undoped stacks' and crystalline oxides' values were calculated beforehand in the DFT code, with the same PAW files. A threshold shift is the vacuum step of a blank, which is the same stack with a layer of HfO₂, less this stack's.", "check_against_measurements": "This method missed its check: for six elements, differences between mean shifts were 0.32 V off, where 0.25 was allowed and predicting no change gives 0.44. That supports a large change's direction, and not its size. The other quantities are unchecked. No measured shift was compared for Ga. Measured with Sr alone, in other stacks: the most negative of five caps of unknown dose (Kirsch et al., Applied Physics Letters, 2008), whose shifts were 0.25 to 0.6 V in size (Sivasubramani et al., VLSI Symposium 2007).", "limits": "There is no silicon channel, gate metal or fixed charge, and the layer was put at the interface by hand. The potentials have no explicit long-range electrostatics. PET-MAD's energies favour large dipoles more than r²SCAN's do, so it probably exaggerates differences between layers. The slab's free faces can set its gap. The melt's height is fixed by an assumed volume for each oxide, which the added thickness mostly repeats.", "note": "This is one small glass. Its step scatters from glass to glass by 0.6 to 1.2 V, depending on the layer, so only the mean of many is a prediction. A state's shares are as the DFT code divides it among the atoms, and another division would give other shares.", "zero_of_the_shifts": "The blank only adds HfO₂ to HfO₂, which should shift nothing, yet its vacuum step lies 0.26 ± 0.05 V from that of the stack with no layer, for an unknown cause. So the zero of these shifts is unsure by about that much, and those from the blank were mostly more negative than the measured ones.", "threshold_shift_of_all_cells_V": {"mean": -0.777, "standard_error": 0.074, "cells": 128, "mean_from_the_stack_with_no_layer": -0.512}, "r2SCAN": {"vacuum_step_hafnia_less_silica_eV": -0.26, "slab_gap_eV": 3.898, "highest_filled_state_shares": {"Si": 0.01, "O": 0.92, "Hf": 0.05, "Sr": 0.02, "Ga": 0.0}, "lowest_empty_state_shares": {"Si": 0.11, "O": 0.6, "Hf": 0.01, "Sr": 0.05, "Ga": 0.23}, "threshold_shift_V": -1.882, "largest_force_left_eV_per_angstrom": 0.098, "dopants": {"Ga": {"effective_coordination_number": 3.49, "oxygen_bond_angstrom": 1.834, "share_of_its_oxygens_on_Si": 0.43, "share_of_its_oxygens_on_Hf": 0.57}, "Sr": {"effective_coordination_number": 4.68, "oxygen_bond_angstrom": 2.519, "share_of_its_oxygens_on_Si": 0.74, "share_of_its_oxygens_on_Hf": 0.52}}, "Si_O_Si_bridges": 39, "oxygens_on_one_Si": 18, "O_O_bonds": 0}, "structure_from_the_learned_potentials": {"cell_angstrom": [10.5, 10.5, 29.0], "elements": "Si Si O O O Si O Si Si O O Si O O Si O O O O O O Si O O Si Si Si Si O O O Si O O O O Si O Si O O O O O Si O O O Si O O Si O Si O O Si O O O Si O Si O O O O O Si O Si O Hf O Hf O O O O O O O O O Hf Hf Hf Hf O O O O O O O Hf Hf Hf O O O O O Hf Hf O O O O Hf O Hf O O O Hf O Hf Hf O Hf O O Hf O O O O Hf Hf Hf O Hf O O O O O Hf O Hf O O O Sr Ga O O Sr Ga O Sr O O O Sr O O Sr Sr O", "tags": "11010011101110000100101101000010011000100000001101111100010111110011101111111111112121212122211211222122222122221212212212121221212111212111122211111111111111111", "positions_angstrom": [[0.896, 9.982, 12.157], [6.996, 8.371, 12.429], [6.332, 1.3, 5.245], [3.824, 4.999, 12.817], [5.314, 8.679, 8.452], [4.929, 1.329, 6.098], [4.021, 1.325, 12.327], [7.876, 5.522, 9.645], [0.757, 1.306, 16.736], [9.841, 3.925, 6.972], [2.559, 4.919, 16.522], [7.565, 0.446, 11.58], [9.607, 5.445, 12.451], [1.359, 10.039, 5.491], [8.41, 9.022, 7.439], [3.289, 8.158, 5.672], [5.456, 6.79, 6.468], [0.828, 3.265, 11.558], [3.045, 9.826, 7.684], [9.927, 9.384, 7.01], [3.717, 6.426, 10.529], [8.284, 3.799, 7.433], [2.971, 2.56, 10.221], [10.451, 7.09, 14.394], [10.483, 0.13, 6.137], [2.843, 8.584, 14.155], [7.74, 1.018, 6.019], [6.879, 6.454, 7.163], [4.402, 2.863, 6.179], [0.426, 1.409, 7.007], [1.81, 0.419, 11.174], [3.821, 6.833, 6.451], [3.861, 0.31, 5.408], [7.397, 4.4, 13.605], [9.23, 6.289, 9.534], [8.003, 7.577, 6.834], [0.567, 2.962, 7.398], [3.082, 6.84, 7.929], [1.596, 3.445, 10.135], [7.867, 2.301, 7.006], [8.279, 9.181, 9.031], [9.19, 0.723, 5.265], [6.716, 6.516, 8.782], [3.444, 5.372, 5.824], [4.472, 10.071, 8.458], [1.948, 3.514, 6.824], [8.168, 9.54, 12.235], [4.033, 0.099, 9.91], [2.856, 9.693, 6.054], [5.946, 9.037, 13.395], [8.611, 1.51, 10.925], [3.287, 5.705, 9.135], [6.536, 7.979, 10.899], [0.399, 5.984, 13.267], [8.104, 3.951, 9.025], [0.556, 2.949, 9.016], [3.469, 4.04, 6.774], [7.625, 7.039, 13.099], [7.447, 10.14, 6.801], [2.468, 7.56, 15.35], [7.999, 5.505, 12.646], [10.46, 0.646, 12.887], [3.191, 6.304, 12.155], [1.524, 6.364, 12.089], [3.98, 4.497, 8.279], [5.157, 0.792, 7.632], [1.892, 4.992, 9.649], [6.59, 10.459, 10.334], [3.273, 1.08, 10.949], [7.414, 4.981, 6.738], [6.686, 8.966, 9.628], [0.168, 8.912, 11.297], [7.576, 7.322, 19.409], [1.123, 4.919, 14.237], [7.821, 1.509, 19.655], [1.16, 10.464, 17.622], [9.43, 8.016, 20.111], [7.101, 8.318, 17.765], [7.739, 2.982, 18.144], [9.371, 0.3, 19.505], [5.809, 8.048, 20.167], [9.454, 2.834, 20.152], [2.396, 9.574, 23.747], [3.732, 9.793, 14.715], [2.394, 2.89, 22.221], [0.982, 6.074, 16.021], [5.894, 8.139, 22.227], [2.431, 3.56, 18.046], [4.144, 6.736, 21.741], [9.023, 5.806, 19.086], [9.396, 9.57, 23.752], [7.644, 9.258, 21.934], [2.394, 1.514, 23.694], [3.949, 7.518, 17.886], [6.23, 5.731, 19.257], [4.146, 0.225, 23.318], [0.716, 1.022, 19.69], [5.328, 0.397, 14.188], [2.395, 6.764, 23.696], [0.644, 9.257, 21.931], [0.647, 6.737, 21.74], [3.852, 4.813, 18.97], [0.644, 4.008, 21.928], [5.894, 2.891, 22.221], [7.646, 0.223, 23.32], [2.392, 4.322, 23.748], [7.643, 6.738, 21.74], [10.017, 4.81, 16.616], [4.143, 1.486, 21.737], [7.645, 5.474, 23.32], [0.647, 1.486, 21.735], [9.395, 2.89, 22.221], [6.412, 0.141, 15.883], [5.896, 4.319, 23.75], [5.879, 2.616, 20.136], [4.144, 5.474, 23.322], [7.646, 1.486, 21.737], [2.518, 8.961, 18.254], [0.645, 5.473, 23.319], [9.395, 6.761, 23.694], [0.427, 6.709, 19.552], [4.145, 4.008, 21.933], [2.432, 10.361, 19.818], [9.395, 8.14, 22.225], [4.185, 10.102, 17.988], [4.148, 9.26, 21.93], [9.395, 1.51, 23.69], [2.363, 7.681, 19.985], [2.396, 8.14, 22.224], [4.24, 1.098, 19.515], [0.646, 0.225, 23.317], [5.891, 4.476, 16.62], [5.717, 3.94, 18.451], [0.938, 7.455, 17.736], [5.894, 9.568, 23.755], [10.038, 1.045, 15.77], [9.395, 4.32, 23.748], [2.379, 2.452, 19.939], [9.568, 4.042, 18.386], [0.411, 2.338, 18.062], [4.356, 6.66, 19.604], [5.896, 1.508, 23.688], [7.645, 4.008, 21.931], [5.892, 6.759, 23.696], [9.499, 9.495, 14.625], [10.136, 1.947, 11.686], [7.3, 5.216, 11.154], [5.096, 2.341, 14.512], [4.612, 6.297, 15.826], [6.037, 9.813, 17.504], [6.272, 0.385, 19.037], [2.756, 3.092, 14.234], [2.067, 2.166, 16.328], [4.226, 2.46, 18.065], [6.806, 1.173, 12.795], [7.295, 2.871, 15.512], [0.967, 4.813, 19.005], [1.533, 9.314, 13.503], [0.62, 7.446, 9.683], [5.628, 3.344, 12.267], [3.576, 7.67, 12.97]]}, "structure_after_r2SCAN": {"cell_angstrom": [10.5, 10.5, 29.0], "elements": "Si Si O O O Si O Si Si O O Si O O Si O O O O O O Si O O Si Si Si Si O O O Si O O O O Si O Si O O O O O Si O O O Si O O Si O Si O O Si O O O Si O Si O O O O O Si O Si O Hf O Hf O O O O O O O O O Hf Hf Hf Hf O O O O O O O Hf Hf Hf O O O O O Hf Hf O O O O Hf O Hf O O O Hf O Hf Hf O Hf O O Hf O O O O Hf Hf Hf O Hf O O O O O Hf O Hf O O O Sr Ga O O Sr Ga O Sr O O O Sr O O Sr Sr O", "tags": "11010011101110000100101101000010011000100000001101111100010111110011101111111111112121212122211211222122222122221212212212121221212111212111122211111111111111111", "positions_angstrom": [[0.953, 10.124, 12.179], [7.109, 8.425, 12.398], [6.332, 1.3, 5.245], [4.205, 5.429, 12.852], [5.314, 8.679, 8.452], [4.929, 1.329, 6.098], [4.237, 1.522, 12.187], [7.96, 5.567, 9.533], [1.067, 1.581, 16.422], [9.841, 3.925, 6.972], [2.934, 5.134, 16.149], [7.714, 0.455, 11.375], [9.871, 5.91, 12.146], [1.359, 10.039, 5.491], [8.41, 9.022, 7.439], [3.289, 8.158, 5.672], [5.456, 6.79, 6.468], [0.799, 3.384, 11.525], [3.045, 9.826, 7.684], [9.927, 9.384, 7.01], [3.923, 6.437, 10.423], [8.284, 3.799, 7.433], [2.987, 2.685, 10.18], [10.704, 7.35, 14.249], [10.483, 0.13, 6.137], [3.104, 8.867, 13.941], [7.74, 1.018, 6.019], [6.879, 6.454, 7.163], [4.402, 2.863, 6.179], [0.426, 1.409, 7.007], [1.838, 0.706, 11.296], [3.821, 6.833, 6.451], [3.861, 0.31, 5.408], [7.958, 4.381, 13.36], [9.295, 6.293, 9.202], [8.003, 7.577, 6.834], [0.567, 2.962, 7.398], [3.082, 6.84, 7.929], [1.585, 3.524, 10.115], [7.867, 2.301, 7.006], [8.279, 9.181, 9.031], [9.19, 0.723, 5.265], [6.716, 6.516, 8.782], [3.444, 5.372, 5.824], [4.472, 10.071, 8.458], [1.948, 3.514, 6.824], [8.271, 9.538, 12.026], [3.972, 0.137, 9.886], [2.856, 9.693, 6.054], [6.197, 9.122, 13.477], [8.798, 1.435, 10.666], [3.321, 5.721, 9.118], [6.505, 8.024, 10.913], [0.645, 6.292, 13.084], [8.104, 3.951, 9.025], [0.556, 2.949, 9.016], [3.469, 4.04, 6.774], [7.7, 7.066, 13.069], [7.447, 10.14, 6.801], [2.842, 7.72, 15.038], [8.306, 5.655, 12.496], [10.374, 0.682, 12.862], [3.478, 6.604, 12.041], [1.82, 6.626, 11.955], [3.98, 4.497, 8.279], [5.157, 0.792, 7.632], [1.907, 5.069, 9.647], [6.594, 10.496, 10.237], [3.336, 1.223, 10.916], [7.414, 4.981, 6.738], [6.676, 8.97, 9.614], [0.37, 9.044, 11.229], [8.003, 7.588, 19.067], [1.33, 5.149, 13.979], [8.22, 1.785, 19.302], [1.506, 10.705, 17.221], [9.847, 8.305, 19.747], [7.624, 8.622, 17.398], [8.137, 3.264, 17.817], [9.771, 0.585, 19.12], [6.229, 8.333, 19.786], [9.864, 3.093, 19.802], [2.811, 9.859, 23.377], [3.969, 10.076, 14.547], [2.809, 3.175, 21.851], [1.332, 6.311, 15.77], [6.308, 8.424, 21.857], [2.835, 3.824, 17.701], [4.559, 7.02, 21.371], [9.437, 6.076, 18.786], [9.81, 9.855, 23.382], [8.059, 9.542, 21.564], [2.808, 1.799, 23.324], [4.371, 7.814, 17.502], [6.637, 6.026, 18.855], [4.561, 0.509, 22.949], [1.109, 1.298, 19.354], [5.596, 0.627, 14.038], [2.81, 7.049, 23.327], [1.059, 9.542, 21.561], [1.062, 7.021, 21.37], [4.252, 5.103, 18.597], [1.059, 4.292, 21.559], [6.309, 3.176, 21.852], [8.06, 0.508, 22.95], [2.807, 4.607, 23.378], [8.058, 7.022, 21.371], [10.344, 5.057, 16.301], [4.558, 1.771, 21.368], [8.06, 5.759, 22.95], [1.062, 1.77, 21.366], [9.81, 3.174, 21.851], [6.892, 0.376, 15.616], [6.311, 4.603, 23.38], [6.277, 2.902, 19.762], [4.559, 5.759, 22.952], [8.061, 1.77, 21.367], [2.915, 9.247, 17.868], [1.06, 5.758, 22.949], [9.81, 7.046, 23.324], [0.84, 6.993, 19.213], [4.56, 4.293, 21.563], [2.829, 10.65, 19.421], [9.81, 8.424, 21.855], [4.602, 10.39, 17.634], [4.563, 9.545, 21.56], [9.81, 1.794, 23.32], [2.783, 7.972, 19.607], [2.811, 8.425, 21.854], [4.643, 1.392, 19.159], [1.06, 0.509, 22.947], [6.31, 4.718, 16.247], [6.114, 4.231, 18.077], [1.314, 7.747, 17.398], [6.309, 9.853, 23.386], [10.212, 1.407, 15.612], [9.81, 4.605, 23.378], [2.796, 2.738, 19.592], [9.961, 4.32, 18.069], [0.829, 2.621, 17.757], [4.763, 6.951, 19.218], [6.311, 1.793, 23.319], [8.06, 4.293, 21.561], [6.307, 7.044, 23.326], [9.393, 9.754, 14.84], [10.209, 1.966, 11.605], [7.5, 5.374, 11.075], [5.441, 2.562, 14.321], [5.027, 6.522, 15.384], [6.438, 10.041, 17.234], [6.674, 0.639, 18.732], [3.063, 3.425, 14.001], [2.379, 2.4, 15.963], [4.623, 2.73, 17.688], [7.026, 1.261, 12.586], [7.782, 2.992, 15.301], [1.377, 5.11, 18.626], [1.712, 9.568, 13.486], [0.647, 7.457, 9.701], [5.955, 3.501, 12.147], [3.793, 8.097, 12.627]]}, "run_times": ["melt and quench of 2 cells with the learned potential PET-MAD, 64 runs (161 atoms): 2,079 to 7,228 s each on 4 vCPUs (AMD EPYC, Intel Xeon).", "r²SCAN relaxation, 128 runs (161 atoms): 100 to 903 s each on 16 vCPUs (AMD EPYC, Intel Xeon).", "HSE06 single point, 4 runs (161 atoms): 386 to 603 s each on 16 vCPUs (AMD EPYC)."]}